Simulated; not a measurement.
{"formula": "Al2Ge2O7", "space_group": "C2/c", "property": "point defect", "of": {"defect": "interstitial Ge"}, "method": {"name": "DD-RSH-CAM supercell at one k-point, with the atoms held where r²SCAN left them after a search in PBEsol, and corrected for its size", "program": "VASP 6.6.1, with our DFT code for the band gap and the permittivities, and pydefect 0.10.1 for the correction", "known_error": "This sort of defect wasn't checked systematically, but donors' levels deeper than 0.1 eV were 0.4 eV from measured ones on average, and anion vacancies' 0.2 eV."}, "notes": ["Charges from +4 to 0 were calculated, in a supercell of 88 atoms whose images lie 9.8 Å apart. There, at one mean-value k-point, away from Γ, VASP relaxed 20 defect structures with PBEsol, and then, with r²SCAN, the best at each charge that the defect held. A relaxation stops, often at its first step in the second functional, once it is predicted to gain under 4 meV more in the first or 8 meV in the second, and that gain is counted. One that runs out of steps may have up to 50 meV left. The size correction (after Kumagai and Oba) uses a static permittivity of 6.1 to 9.1 by axis.", "Only its likeliest places were calculated, so a lower one may have been missed. Only the nearest neighbours are listed, so longer bonds may be left out.", "In our tests on nine oxides of Zn, Cd or main-group metals, DD-RSH-CAM's gap was always wider than the measured one, by 0.7 eV on average. So this gap may be too wide, and levels may lie nearer one edge or both than is given.", "The remaining notes are on the crystal's structure and ground state.", "The gap in r²SCAN is typically 20 to 30% too narrow, by our tests."], "caution": "Some of these results are doubtful; see the notes after them.", "structure": {"cell": {"a": 7.159, "b": 7.742, "c": 9.716, "beta": 110.5}, "sites": [["Al", "8f", 0.1706, 0.0769, 0.4788], ["Ge", "8f", 0.2406, 0.2518, 0.7945], ["O", "4e", 0, 0.6657, 0.25], ["O", "8f", 0.1008, 0.0831, 0.1026], ["O", "8f", 0.2111, 0.2723, 0.3714], ["O", "8f", 0.2135, 0.4314, 0.1016]], "relaxed_in": "r²SCAN", "starting_structure": "a measured one from the Crystallography Open Database"}, "values": {"host_band_gap_eV": 7.94, "stable_charges": [4, 2, 0], "further_charges_may_be_stable": true, "transition_levels": [{"charges": "+4/+2", "above_valence_band_eV": 3.03, "below_conduction_band_eV": 4.92}, {"charges": "+2/0", "above_valence_band_eV": 5.33, "below_conduction_band_eV": 2.61}]}, "ground_state": {"method": "r²SCAN", "program": "our DFT code", "energy_above_hull_meV_per_atom": 28, "magnetic_order": "none"}, "notes_on_the_results": {"notes": ["VASP then ran DD-RSH-CAM on five of the defect's structures and on the perfect cell, with the atoms held. Those are the states that were stable in r²SCAN or might become so, and the hybrid hasn't tested any other charge. The valence-band top is the perfect cell's highest level, moved by r²SCAN's step from its k-point to the true top, and the gap of 7.9 eV is DD-RSH-CAM's by our DFT code. DD-RSH-CAM's share of exact exchange falls from 100% at short range to 34% at long range, which is the inverse of the crystal's electronic permittivity, and is half way between at 0.3 Å.", "As the Fermi level rises through the gap, the defect's charge goes from +4 to +2, then 0. (+4/+2) lies 3.03 eV above the valence-band top and 4.92 eV below the conduction-band bottom. It takes more than one electron at once (negative U), and there the charge +3 lies 0.23 eV higher. (+2/0) lies 5.33 eV above the valence-band top and 2.61 eV below the conduction-band bottom. It takes more than one electron at once (negative U), and there the charge +1 lies 0.96 eV higher. No negative state was found to be stable in the gap.", "Counting from the valence-band top, the study from r²SCAN's energies, in HSE06's gap of 5.6 eV, has (+4/+2) at 1.46 eV; (+2/0) at 3.63 eV. That puts (+4/+2) 4.16 eV and (+2/0) 1.99 eV below HSE06's conduction-band bottom.", "At a charge of +2, it has 2 O at 1.90 to 1.96 Å. At a charge of 0, it has 1 O at 2.02 Å and 1 Ge at 2.40 Å, and 2 O atoms have moved 1.7 to 2.1 Å away from it. At a charge of +4, it has 5 O at 1.81 to 1.96 Å, and 2 Al atoms have moved 1.1 to 1.2 Å off their sites.", "At a charge of +3, DD-RSH-CAM leaves a force of 1.7 eV/Å, net of any in the perfect cell, on an atom of a localised state that misses being stable by 0.23 eV, so that state might gain up to some tenths of an eV by relaxing.", "No run was made at a negative charge, since the search stops where PBEsol shows no level of the defect's own for more electrons, so such a state isn't ruled out."]}, "run_times": {"this_property": ["Our DFT code, r²SCAN DFPT permittivity and Born charges with their ground state (22 atoms, 45 k-points, further k-points of its own for the field's response): 11 s on 16 vCPUs (AMD EPYC).", "Our DFT code, RPA@r²SCAN dielectric matrix at one q-point with its ground state (22 atoms, 3 k-points, 1,052 empty bands, 150 eV screening cutoff): 20 s on 16 vCPUs (AMD EPYC).", "Our DFT code, DD-RSH-CAM single point (22 atoms, 30 k-points): 47 s on 16 vCPUs (AMD EPYC).", "Our DFT code, DD-RSH-CAM's screened stand-in single point with band energies (22 atoms, 30 k-points, bands at 1 k-point): 60 s on 16 vCPUs (AMD EPYC).", "Our DFT code, r²SCAN single point (22 atoms, 45 k-points): 7 s on 4 vCPUs (AMD EPYC 9R45).", "Our DFT code, HSE06 single point with band energies (22 atoms, 30 k-points, bands at 1 k-point): 48 s on 16 vCPUs (AMD EPYC).", "Our DFT code, r²SCAN single point with band energies (22 atoms, 75 k-points, bands at 4 k-points): 14 s on 4 vCPUs (AMD EPYC).", "Our DFT code, r²SCAN DFPT Γ-point phonons, permittivity and Born charges with their ground state (22 atoms, 45 k-points, further k-points of its own for the field's response): 35 s on 16 vCPUs (AMD EPYC).", "pydefect, finite-size charge corrections, 23 runs: 2 to 3 s each on 4 vCPUs, summing to 49 s.", "Its runs, timed or not, include those on the perfect crystal, and the semilocal search for the defect's structures."]}}